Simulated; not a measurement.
{"formula": "Al2W3O12", "space_group": "Pbcn", "property": "the electronic and static permittivities, Born charges and optical vibrations at Γ", "method": {"name": "the dielectric response, starting from the crystal as relaxed in RPBE", "program": "our DFT code", "run_in": "RPBE", "as_run": ["Our DFT code calculated the response to a field and the vibrations at Γ by perturbation theory in RPBE, for the relaxed crystal."], "by_quantity": ["birefringence: RPBE, of the electrons alone, at long wavelengths; in size", "refractive index: RPBE, of the electrons alone, at long wavelengths"], "in_general": "Perturbation theory gives the electronic permittivity and, except in most magnets, the Born charges. Where it can't take the ground state's functional, another stands in. Harmonic vibrations give the ions' part. Against measurements, r²SCAN's electronic permittivity was typically 5% off (HSE06's 2%), at worst 31% high or 66% low, and the top frequency 3%. Across 120 crystals, r²SCAN's static permittivity was typically 4% off below 20, and 21% above. Our DFT code gives the electrons' response and force constants. A repeat uses VASP. Our own scripts take slopes where runs give only forces or Berry phases, impose symmetry and sum rules, find the modes, and apply Gonze and Lee's formulas."}, "notes": ["Our DFT code calculated the response to a field and the vibrations at Γ by perturbation theory in RPBE, for the relaxed crystal."], "structure": {"cell": {"a": 12.991, "b": 9.256, "c": 9.331}, "sites": [["Al", "8d", 0.1177, 0.2502, 0.0316], ["W", "4c", 0, 0.5278, 0.25], ["W", "8d", 0.1442, 0.1089, 0.387], ["O", "8d", 0.0242, 0.186, 0.4397], ["O", "8d", 0.0708, 0.3605, 0.8709], ["O", "8d", 0.0888, 0.4157, 0.1539], ["O", "8d", 0.1399, 0.0824, 0.9144], ["O", "8d", 0.1613, 0.1448, 0.1995], ["O", "8d", 0.2455, 0.1867, 0.4923]], "relaxed_in": "RPBE", "starting_structure": "a calculated one from the Materials Project"}, "values": {"electronic_permittivity": 2.88, "static_permittivity": 6.4, "refractive_index": 1.698, "birefringence": 0.019, "lowest_optical_vibration_at_Γ_in_cm⁻¹": 51, "highest_vibration_at_Γ_without_the_longitudinal_shift_in_cm⁻¹": 1005, "highest_vibration_at_Γ_with_the_longitudinal_shift_in_cm⁻¹": 1005}, "notes_on_the_results": {"notes": ["Electronic permittivity ε∞, with the ions held: 2.85 along a, 2.92 along b and 2.88 along c, with a mean of 2.88. Well below the gap and above the vibrations, the mean gives a refractive index of 1.698, and the birefringence is 0.019.", "Born charges in e, as means over directions, with their range over an element's sites: Al +4.39, W +3.49 to +3.59, O −1.74 to −1.54.", "Static permittivity, with the ions free and the cell held: 6.28 along a, 6.55 along b and 6.44 along c, with a mean of 6.42. Of the 3.54 that the ions add to the mean, 0.70 comes from the vibration at 377 cm⁻¹ (kinetic energy 68% Al and 31% O), 0.42 from that at 375 cm⁻¹ (57% Al and 41% O) and 0.31 from that at 368 cm⁻¹ (76% O and 17% Al). The lowest vibration that adds 0.1 or more is at 329 cm⁻¹ (86% O and 12% Al), and adds 0.10. The polar vibrations' mean frequency, weighted by what each adds and taken over inverse squares, is 365 cm⁻¹. That leaves out those under 155 cm⁻¹, which together add only 0.10.", "Optical vibrations at Γ, without the longitudinal shift, run from 51 to 1005 cm⁻¹, and number 201. The lowest one's kinetic energy is 77% O and 23% W, and the highest one's 100% O. With the field that a long polar wave brings, the polar vibrations reach 1000 cm⁻¹ at most, so the highest frequency is still the 1005 of one that isn't polar."]}, "run_times": {"this_calculation": ["Our DFT code, RPBE DFPT Γ-point phonons, permittivity and Born charges with their ground state (68 atoms, 8 k-points, further k-points of its own for the field's response): 8.8 min on 16 vCPUs (AMD EPYC)."]}}